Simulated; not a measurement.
{"formula": "HoTm2YN4", "space_group": "P2/m", "property": "relaxed structure and formation energy", "method": {"name": "r²SCAN", "program": "our DFT code", "known_error": "On compounds of trivalent lanthanides with 4f in the core in our tests, it missed measured volumes by 1.5% and five formation enthalpies by 0.1 eV per atom on average. Its competing phases and elements may have used any of our builds. Put on one zero, their energies agreed within 0.13 meV per atom in nine of ten, but about one magnetic run in fifty ended in another state."}, "notes": ["A learned potential took the relaxation's first steps, and DFT finished it. No distortion of lower symmetry was looked for, except any that an order of spins or orbitals brings, so the crystal may be unstable against one.", "The hull is built from a list of measured and predicted phases of these elements, in the same method. Most of those were relaxed by a learned potential and then loosely by DFT, which in a few left the potential's cell as it was.", "A label such as Tm1 counts that element's sites, in the structure's order.", "Our list of phases has no other structure of this formula, so none was compared.", "Ho and Tm are calculated as trivalent, with their 4f electrons held in the core, so those moments and levels are left out. Their PAW files are pslibrary's, regenerated with an added f projector that was set by agreement with VASP.", "Holding 4f in the core leaves false steps in formation energy from one lanthanide to the next. The energy above the hull mostly cancels these steps. A frozen 4f shell overstates the lanthanides' contraction. In our r²SCAN tests against measured cells, insulators' volumes were typically 2% too large with Pr or Nd and 1 to 2% too small with Dy to Tm, against 0.5% too large with Y, La or Lu. Tm's empty 4f level may really lie below the conduction band, and narrow the gap."], "caution": "Some of these results are doubtful; see the notes after them.", "structure": {"cell": {"a": 5.913, "b": 3.414, "c": 5.914, "beta": 109.47}, "sites": [["Ho", "1a", 0, 0, 0], ["Tm", "1f", 0, 0.5, 0.5], ["Tm", "1g", 0.5, 0, 0.5], ["Y", "1e", 0.5, 0.5, 0], ["N", "2m", 0.2477, 0, 0.7457], ["N", "2n", 0.2504, 0.5, 0.2536]], "relaxed_in": "r²SCAN", "before_relaxation": {"source": "a calculated one from the Alexandria database", "space_group": "P2/m", "cell": {"a": 5.946, "b": 3.434, "c": 5.947, "beta": 109.45}, "sites": [["Ho", "1a", 0, 0, 0], ["Tm", "1f", 0, 0.5, 0.5], ["Tm", "1g", 0.5, 0, 0.5], ["Y", "1e", 0.5, 0.5, 0], ["N", "2m", 0.2476, 0, 0.7457], ["N", "2n", 0.2502, 0.5, 0.2536]]}}, "values": {"formation_energy_eV_per_atom": -2.063, "energy_above_hull_meV_per_atom": 6, "band_gap_eV": 0.5, "gap_is_direct": true, "least_direct_gap_eV": 0.5, "density_g_per_cm3": 9.56, "volume_Å3_per_atom": 14.07, "magnetic_order_without_4f_moments": "none", "dimensions_of_bonding": 3, "is_polar": false, "nearest_neighbours_Å": {"Tm–N": 2.4, "Ho–N": 2.42, "Y–N": 2.43}, "neighbours": {"Ho": "6 N at 2.42 Å, 2 Ho at 3.41 Å, 4 Y at 3.41 Å and 6 Tm at 3.41 Å [HoN₆ octahedron]", "Tm1": "6 N at 2.40 Å, 6 Tm at 3.41 Å, 2 Y at 3.41 Å and 4 Ho at 3.41 Å [TmN₆ octahedron]", "Tm2": "6 N at 2.40 Å, 6 Tm at 3.41 Å, 2 Ho at 3.41 Å and 4 Y at 3.41 Å [TmN₆ octahedron]", "Y": "6 N at 2.43 Å, 2 Y at 3.41 Å, 4 Ho at 3.41 Å and 6 Tm at 3.41 Å [YN₆ octahedron]", "N1": "3 Tm at 2.40 Å, 1 Ho at 2.42 Å and 2 Y at 2.43 Å", "N2": "3 Tm at 2.40 Å, 2 Ho at 2.42 Å and 1 Y at 2.43 Å"}, "lowest_mixture_of_other_formulas": [{"formula": "TmN", "space_group": "Fm-3m", "share_of_atoms": 0.5, "formation_energy_eV_per_atom": -2.136, "structure_is_from": "the Materials Project"}, {"formula": "HoN", "space_group": "Fm-3m", "share_of_atoms": 0.25, "formation_energy_eV_per_atom": -2.043, "structure_is_from": "the Materials Project"}, {"formula": "YN", "space_group": "Fm-3m", "share_of_atoms": 0.25, "formation_energy_eV_per_atom": -1.959, "structure_is_from": "the Materials Project"}], "energy_above_that_mixture_meV_per_atom": 6}, "notes_on_the_results": {"notes": ["With a gap as narrow as this crystal's, r²SCAN can put the wrong valley lowest, as it does in Ge.", "Through its 6 N, Ho shares edges with 2 Ho, 6 Tm and 4 Y, and corners with 6 Tm. Through its 6 N, Tm1 shares edges with 4 Ho, 6 Tm and 2 Y, and corners with 6 Y. Through its 6 N, Tm2 shares edges with 2 Ho, 6 Tm and 4 Y, and corners with 6 Ho. Through its 6 N, Y shares edges with 4 Ho, 6 Tm and 2 Y, and corners with 6 Tm.", "The formation energy is relative to hcp Ho (taken without spin, though weak 5d moments would lower that metal by about 20 meV per atom in r²SCAN with 4f frozen), hcp Tm (taken without spin, though weak 5d moments would lower that metal by about 25 meV per atom in r²SCAN with 4f frozen), hcp Y (ferromagnetic in r²SCAN, unlike the real metal; the moments lower that metal by about 40 meV per Y atom) and N₂ molecules.", "No moments survive from a start with parallel spins.", "The band gap is direct, at Γ. The conduction bands are as low at the zone-boundary point k = (0.5, 0.5, −0.5), to within 0.01 eV. Here k is in the reciprocal axes of the conventional cell.", "In r²SCAN, a gap as narrow as this crystal's is often half the real one, or less."]}, "run_times": {"relaxation_and_ground_state": ["The learned potential PET-OMat, first guess at the structure, which DFT may not use (8 atoms): 12 s on 4 vCPUs (AMD EPYC).", "Our DFT code, r²SCAN single point, 3 runs (8 atoms): from 15 s (80 k-points, spin-polarised) to 23 s (384 k-points) on 4 vCPUs (Intel Xeon), summing to 59 s.", "Our DFT code, r²SCAN relaxation (8 atoms, 168 k-points, 6 steps): 12 s on 16 vCPUs (Intel Xeon).", "Our DFT code, r²SCAN single point with band energies (8 atoms, 224 k-points, bands at 299 k-points): 5 s on 16 vCPUs (AMD EPYC).", "Our DFT code, r²SCAN single point with band energies (8 atoms, 224 k-points, bands at 20 k-points): 14 s on 4 vCPUs (Intel Xeon).", "Together these used 10 vCPU-minutes."]}}